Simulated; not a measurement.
{"material": "amorphous Ti₀.₈Al₀.₂O₁.₉ on GaN", "family": "amorphous insulators on GaN and silicon carbide", "design": {"channel": "GaN", "host": "Ti", "guest": "Al", "share": 0.2, "nitrogen": 0}, "what": "one periodic stack of amorphous Ti₀.₈Al₀.₂O₁.₉ and GaN(0001), with two interfaces", "formula": "Al8Ga120Ti32H18N120O85", "method": "Quenched from the melt with the learned potential PET-MAD, and partly relaxed in r²SCAN with the channel's inner planes held. The barriers use this stack's line-up, HSE06 edges for the channel, and dielectric-dependent PBE0 edges for the vibrating glass. The channel is two mirrored halves, whose backs are capped with hydrogen and face each other across a gap.", "check_against_measurements": {"summary": "Barriers for holes were compared with 18 photoemission values from three groups, mostly of simple oxides on GaN. A change of insulator within one group's values was 0.63 eV off, against 1.03 eV for predicting no change, but among the metal oxides alone it was hardly better than predicting no change. Barriers for electrons failed the same check (1.6 eV off, no better than no change), and oxynitrides, the interface's own dipole and the other properties are unchecked.", "properties": {"barrier for holes": {"bar": "missed, with an error in a change of 0.63 eV, where 0.5 was allowed and predicting no change gives 1.03", "least_change_taken_as_resolved": "0.65 eV"}}, "failed": {"barrier for electrons": "an error in a change of 1.63 eV, against a bar of 0.50 and 1.60 for predicting no change"}}, "known_limit": "Against 12 measured cases on GaN and SiC, ten of this method's conduction edges were within about 0.8 eV, as often high as low. MgO's was about 3 eV too low, and that of an oxide of Al and Ti 1.5 eV too high. So a change in the barrier for electrons between insulators was no better than predicting none.", "caveats": ["By our own rule, a cell is partly crystallised if its cations' strongest Bragg peak is over half a perfect crystal's. Glassy ones have 0.15 to 0.4 of it, and some lie between.", "The hybrid's gaps of these glasses can miss those of real films by about 2 eV either way. Silica's is 9.9 eV against a measured 8.9 (Afanas'ev and Stesmans, 2000), and MgO's barriers on GaN are 2.3 eV for holes and 0.1 for electrons, against a measured 1.2 and 2.8 (Supardan and colleagues, 2019)."], "why_null": "On GaN, this method put the conduction edge about 3 eV too low for MgO, and 1.5 eV too high for an oxide of Al and Ti, so it gives no barrier for electrons for insulators like those.", "against_photoemission": "This very pair wasn't compared. In the check's TiO₂ on GaN, the insulator's conduction edge over the channel's valence edge is 0.53 eV above one group's measured value, and the barrier for holes is 0.34 eV above one group's measured value. This design may miss by another amount.", "quench_ps": 13.8, "partly_crystallised": false, "strongest_bragg_peak_of_the_cations": 0.277, "barriers_ev": {"electrons": null, "holes": 0.647}, "r2scan_gap_at_one_k_point_ev": 2.278, "largest_force_left_ev_angstrom": 0.075, "structure_from_learned_potential": {"lattice_angstrom": [[9.567, 5.524, 0.0], [-9.567, 5.524, 0.0], [0.0, 0.0, 46.403]], "sites_fractional": [["Ga", 0.0002, 0.4967, 0.6034], ["Ga", 0.161, 0.8275, 0.6049], ["Ga", 0.9977, 0.9959, 0.6034], ["Ga", 0.1641, 0.3286, 0.6039], ["Ga", 0.3299, 0.6657, 0.6041], ["Ga", 0.3258, 0.1625, 0.6026], ["Ga", 0.5027, 0.4983, 0.6042], ["Ga", 0.6586, 0.8292, 0.6057], ["Ga", 0.4991, 0.9987, 0.6037], ["Ga", 0.6613, 0.3263, 0.6062], ["Ga", 0.8329, 0.6658, 0.6041], ["Ga", 0.8336, 0.1709, 0.6069], ["N", 0.1643, 0.6646, 0.5897], ["N", 0.3295, 0.9954, 0.5916], ["N", 0.1612, 0.1624, 0.589], ["N", 0.3339, 0.4987, 0.592], ["N", 0.4972, 0.831, 0.5901], ["N", 0.4977, 0.3293, 0.5904], ["N", 0.6657, 0.6676, 0.5907], ["N", 0.8281, 0.9986, 0.5934], ["N", 0.6666, 0.1654, 0.5908], ["N", 0.8292, 0.4948, 0.5923], ["N", 0.9982, 0.8304, 0.5896], ["N", 0.9978, 0.3298, 0.5899], ["Ga", 0.1665, 0.6667, 0.5483], ["Ga", 0.3326, 0.9989, 0.5489], ["Ga", 0.1659, 0.1663, 0.5479], ["Ga", 0.3335, 0.4998, 0.5491], ["Ga", 0.5, 0.8329, 0.5485], ["Ga", 0.5004, 0.333, 0.5486], ["Ga", 0.6667, 0.6672, 0.5488], ["Ga", 0.8323, 0.0002, 0.5497], ["Ga", 0.6674, 0.1671, 0.549], ["Ga", 0.8324, 0.4989, 0.5493], ["Ga", 0.0001, 0.833, 0.5483], ["Ga", 0.9993, 0.3323, 0.5485], ["N", 0.0, 0.5, 0.5349], ["N", 0.1667, 0.8333, 0.5349], ["N", 0.0, 0.0, 0.5349], ["N", 0.1667, 0.3333, 0.5349], ["N", 0.3333, 0.6667, 0.5349], ["N", 0.3333, 0.1667, 0.5349], ["N", 0.5, 0.5, 0.5349], ["N", 0.6667, 0.8333, 0.5349], ["N", 0.5, 0.0, 0.5349], ["N", 0.6667, 0.3333, 0.5349], ["N", 0.8333, 0.6667, 0.5349], ["N", 0.8333, 0.1667, 0.5349], ["Ga", 0.0, 0.5, 0.4927], ["Ga", 0.1667, 0.8333, 0.4927], ["Ga", 0.0, 0.0, 0.4927], ["Ga", 0.1667, 0.3333, 0.4927], ["Ga", 0.3333, 0.6667, 0.4927], ["Ga", 0.3333, 0.1667, 0.4927], ["Ga", 0.5, 0.5, 0.4927], ["Ga", 0.6667, 0.8333, 0.4927], ["Ga", 0.5, 0.0, 0.4927], ["Ga", 0.6667, 0.3333, 0.4927], ["Ga", 0.8333, 0.6667, 0.4927], ["Ga", 0.8333, 0.1667, 0.4927], ["N", 0.1667, 0.6667, 0.4789], ["N", 0.3333, 1.0, 0.4789], ["N", 0.1667, 0.1667, 0.4789], ["N", 0.3333, 0.5, 0.4789], ["N", 0.5, 0.8333, 0.4789], ["N", 0.5, 0.3333, 0.4789], ["N", 0.6667, 0.6667, 0.4789], ["N", 0.8333, 1.0, 0.4789], ["N", 0.6667, 0.1667, 0.4789], ["N", 0.8333, 0.5, 0.4789], ["N", 0.0, 0.8333, 0.4789], ["N", 1.0, 0.3333, 0.4789], ["Ga", 0.1667, 0.6667, 0.4367], ["Ga", 0.3333, 1.0, 0.4367], ["Ga", 0.1667, 0.1667, 0.4367], ["Ga", 0.3333, 0.5, 0.4367], ["Ga", 0.5, 0.8333, 0.4367], ["Ga", 0.5, 0.3333, 0.4367], ["Ga", 0.6667, 0.6667, 0.4367], ["Ga", 0.8333, 1.0, 0.4367], ["Ga", 0.6667, 0.1667, 0.4367], ["Ga", 0.8333, 0.5, 0.4367], ["Ga", 0.0, 0.8333, 0.4367], ["Ga", 1.0, 0.3333, 0.4367], ["N", 0.0, 0.5, 0.4229], ["N", 0.1667, 0.8333, 0.4229], ["N", 0.0, 0.0, 0.4229], ["N", 0.1667, 0.3333, 0.4229], ["N", 0.3333, 0.6667, 0.4229], ["N", 0.3333, 0.1667, 0.4229], ["N", 0.5, 0.5, 0.4229], ["N", 0.6667, 0.8333, 0.4229], ["N", 0.5, 0.0, 0.4229], ["N", 0.6667, 0.3333, 0.4229], ["N", 0.8333, 0.6667, 0.4229], ["N", 0.8333, 0.1667, 0.4229], ["Ga", 0.0, 0.5, 0.3808], ["Ga", 0.1667, 0.8333, 0.3808], ["Ga", 0.0, 0.0, 0.3808], ["Ga", 0.1667, 0.3333, 0.3808], ["Ga", 0.3333, 0.6667, 0.3808], ["Ga", 0.3333, 0.1667, 0.3808], ["Ga", 0.5, 0.5, 0.3808], ["Ga", 0.6667, 0.8333, 0.3808], ["Ga", 0.5, 0.0, 0.3808], ["Ga", 0.6667, 0.3333, 0.3808], ["Ga", 0.8333, 0.6667, 0.3808], ["Ga", 0.8333, 0.1667, 0.3808], ["N", 0.1667, 0.6667, 0.367], ["N", 0.3333, 1.0, 0.367], ["N", 0.1667, 0.1667, 0.367], ["N", 0.3333, 0.5, 0.367], ["N", 0.5, 0.8333, 0.367], ["N", 0.5, 0.3333, 0.367], ["N", 0.6667, 0.6667, 0.367], ["N", 0.8333, 1.0, 0.367], ["N", 0.6667, 0.1667, 0.367], ["N", 0.8333, 0.5, 0.367], ["N", 0.0, 0.8333, 0.367], ["N", 1.0, 0.3333, 0.367], ["H", 0.3333, 1.0, 0.345], ["H", 0.1667, 0.1667, 0.345], ["H", 0.3333, 0.5, 0.345], ["H", 0.5, 0.8333, 0.345], ["H", 0.6667, 0.6667, 0.345], ["H", 0.6667, 0.1667, 0.345], ["H", 0.8333, 0.5, 0.345], ["H", 0.0, 0.8333, 0.345], ["H", 1.0, 0.3333, 0.345], ["Ga", 0.9981, 0.5051, 0.9996], ["Ga", 0.1735, 0.8479, 0.999], ["Ga", 0.9998, 0.006, 0.0024], ["Ga", 0.1608, 0.3361, 1.0], ["Ga", 0.3396, 0.672, 0.9974], ["Ga", 0.3316, 0.1734, 0.0005], ["Ga", 0.4975, 0.5032, 0.0014], ["Ga", 0.6664, 0.8364, 0.0016], ["Ga", 0.5018, 0.0039, 0.0027], ["Ga", 0.6642, 0.3362, 0.0015], ["Ga", 0.836, 0.6687, 0.9989], ["Ga", 0.8305, 0.1742, 0.0018], ["N", 0.171, 0.6755, 0.0109], ["N", 0.3376, 0.0097, 0.0149], ["N", 0.1647, 0.1712, 0.0146], ["N", 0.3287, 0.5029, 0.0133], ["N", 0.5, 0.8344, 0.0147], ["N", 0.4986, 0.338, 0.015], ["N", 0.6693, 0.6693, 0.0137], ["N", 0.8319, 0.0062, 0.0144], ["N", 0.6645, 0.1717, 0.0158], ["N", 0.8319, 0.5041, 0.0138], ["N", 0.0012, 0.837, 0.0134], ["N", 0.9983, 0.3405, 0.0149], ["Ga", 0.168, 0.6681, 0.0546], ["Ga", 0.3338, 0.0014, 0.0564], ["Ga", 0.167, 0.1678, 0.0563], ["Ga", 0.3324, 0.5005, 0.0556], ["Ga", 0.4995, 0.8326, 0.0563], ["Ga", 0.4998, 0.3336, 0.0564], ["Ga", 0.6676, 0.6666, 0.0559], ["Ga", 0.833, 0.001, 0.0564], ["Ga", 0.6665, 0.1674, 0.0569], ["Ga", 0.8333, 0.5006, 0.0559], ["Ga", 0.0002, 0.8332, 0.0558], ["Ga", 0.0001, 0.3345, 0.0562], ["N", 0.0, 0.5, 0.0698], ["N", 0.1667, 0.8333, 0.0698], ["N", 0.0, 0.0, 0.0698], ["N", 0.1667, 0.3333, 0.0698], ["N", 0.3333, 0.6667, 0.0698], ["N", 0.3333, 0.1667, 0.0698], ["N", 0.5, 0.5, 0.0698], ["N", 0.6667, 0.8333, 0.0698], ["N", 0.5, 0.0, 0.0698], ["N", 0.6667, 0.3333, 0.0698], ["N", 0.8333, 0.6667, 0.0698], ["N", 0.8333, 0.1667, 0.0698], ["Ga", 0.0, 0.5, 0.1119], ["Ga", 0.1667, 0.8333, 0.1119], ["Ga", 0.0, 0.0, 0.1119], ["Ga", 0.1667, 0.3333, 0.1119], ["Ga", 0.3333, 0.6667, 0.1119], ["Ga", 0.3333, 0.1667, 0.1119], ["Ga", 0.5, 0.5, 0.1119], ["Ga", 0.6667, 0.8333, 0.1119], ["Ga", 0.5, 0.0, 0.1119], ["Ga", 0.6667, 0.3333, 0.1119], ["Ga", 0.8333, 0.6667, 0.1119], ["Ga", 0.8333, 0.1667, 0.1119], ["N", 0.1667, 0.6667, 0.1257], ["N", 0.3333, 1.0, 0.1257], ["N", 0.1667, 0.1667, 0.1257], ["N", 0.3333, 0.5, 0.1257], ["N", 0.5, 0.8333, 0.1257], ["N", 0.5, 0.3333, 0.1257], ["N", 0.6667, 0.6667, 0.1257], ["N", 0.8333, 1.0, 0.1257], ["N", 0.6667, 0.1667, 0.1257], ["N", 0.8333, 0.5, 0.1257], ["N", 0.0, 0.8333, 0.1257], ["N", 1.0, 0.3333, 0.1257], ["Ga", 0.1667, 0.6667, 0.1679], ["Ga", 0.3333, 1.0, 0.1679], ["Ga", 0.1667, 0.1667, 0.1679], ["Ga", 0.3333, 0.5, 0.1679], ["Ga", 0.5, 0.8333, 0.1679], ["Ga", 0.5, 0.3333, 0.1679], ["Ga", 0.6667, 0.6667, 0.1679], ["Ga", 0.8333, 1.0, 0.1679], ["Ga", 0.6667, 0.1667, 0.1679], ["Ga", 0.8333, 0.5, 0.1679], ["Ga", 0.0, 0.8333, 0.1679], ["Ga", 1.0, 0.3333, 0.1679], ["N", 0.0, 0.5, 0.1817], ["N", 0.1667, 0.8333, 0.1817], ["N", 0.0, 0.0, 0.1817], ["N", 0.1667, 0.3333, 0.1817], ["N", 0.3333, 0.6667, 0.1817], ["N", 0.3333, 0.1667, 0.1817], ["N", 0.5, 0.5, 0.1817], ["N", 0.6667, 0.8333, 0.1817], ["N", 0.5, 0.0, 0.1817], ["N", 0.6667, 0.3333, 0.1817], ["N", 0.8333, 0.6667, 0.1817], ["N", 0.8333, 0.1667, 0.1817], ["Ga", 0.0, 0.5, 0.2239], ["Ga", 0.1667, 0.8333, 0.2239], ["Ga", 0.0, 0.0, 0.2239], ["Ga", 0.1667, 0.3333, 0.2239], ["Ga", 0.3333, 0.6667, 0.2239], ["Ga", 0.3333, 0.1667, 0.2239], ["Ga", 0.5, 0.5, 0.2239], ["Ga", 0.6667, 0.8333, 0.2239], ["Ga", 0.5, 0.0, 0.2239], ["Ga", 0.6667, 0.3333, 0.2239], ["Ga", 0.8333, 0.6667, 0.2239], ["Ga", 0.8333, 0.1667, 0.2239], ["N", 0.1667, 0.6667, 0.2377], ["N", 0.3333, 1.0, 0.2377], ["N", 0.1667, 0.1667, 0.2377], ["N", 0.3333, 0.5, 0.2377], ["N", 0.5, 0.8333, 0.2377], ["N", 0.5, 0.3333, 0.2377], ["N", 0.6667, 0.6667, 0.2377], ["N", 0.8333, 1.0, 0.2377], ["N", 0.6667, 0.1667, 0.2377], ["N", 0.8333, 0.5, 0.2377], ["N", 0.0, 0.8333, 0.2377], ["N", 1.0, 0.3333, 0.2377], ["H", 0.3333, 1.0, 0.2597], ["H", 0.1667, 0.1667, 0.2597], ["H", 0.3333, 0.5, 0.2597], ["H", 0.5, 0.8333, 0.2597], ["H", 0.6667, 0.6667, 0.2597], ["H", 0.6667, 0.1667, 0.2597], ["H", 0.8333, 0.5, 0.2597], ["H", 0.0, 0.8333, 0.2597], ["H", 1.0, 0.3333, 0.2597], ["O", 0.525, 0.4146, 0.7405], ["O", 0.4957, 0.2664, 0.8255], ["O", 0.138, 0.2958, 0.6423], ["O", 0.5587, 0.6041, 0.6944], ["Ti", 0.69, 0.3707, 0.8241], ["O", 0.8807, 0.6167, 0.8931], ["Ti", 0.8917, 0.6456, 0.8524], ["Ti", 0.1434, 0.129, 0.6666], ["O", 0.2496, 0.9898, 0.8818], ["O", 0.8653, 0.6956, 0.9577], ["O", 0.1058, 0.4374, 0.8572], ["O", 0.5267, 0.9929, 0.6427], ["O", 0.9938, 0.7945, 0.7408], ["O", 0.5063, 0.67, 0.776], ["Ti", 0.969, 0.6265, 0.7265], ["O", 0.3379, 0.4097, 0.8093], ["Ti", 0.5128, 0.5794, 0.7333], ["Ti", 0.9642, 0.9574, 0.8103], ["O", 0.3176, 0.186, 0.6417], ["O", 0.836, 0.6909, 0.6431], ["O", 0.7325, 0.2281, 0.8304], ["O", 0.1089, 0.4759, 0.6893], ["O", 0.1712, 0.0994, 0.9174], ["Ti", 0.2741, 0.8371, 0.8766], ["Ti", 0.8368, 0.0308, 0.8939], ["O", 0.1224, 0.9893, 0.689], ["O", 0.9872, 0.0099, 0.9618], ["Ti", 0.7388, 0.0679, 0.8274], ["Al", 0.839, 0.7955, 0.726], ["Ti", 0.3334, 0.2636, 0.8285], ["O", 0.5999, 0.9643, 0.69], ["O", 0.3995, 0.2943, 0.6902], ["O", 0.5359, 0.1527, 0.6957], ["Ti", 0.6561, 0.1413, 0.6695], ["O", 0.0382, 0.4915, 0.642], ["O", 0.4901, 0.4948, 0.962], ["Ti", 0.6736, 0.677, 0.6645], ["O", 0.6879, 0.8328, 0.9618], ["O", 0.089, 0.996, 0.7808], ["Al", 0.4762, 0.8373, 0.6643], ["Ti", 0.3928, 0.5923, 0.8068], ["O", 0.53, 0.9982, 0.9637], ["O", 0.3057, 0.2793, 0.867], ["O", 0.3364, 0.5361, 0.7308], ["O", 0.6336, 0.3257, 0.9619], ["O", 0.4339, 0.9069, 0.8565], ["O", 0.0536, 0.5053, 0.9118], ["O", 0.8808, 0.4476, 0.7411], ["Al", 0.1856, 0.5071, 0.8902], ["O", 0.6726, 0.7681, 0.7365], ["O", 0.3943, 0.6938, 0.9583], ["O", 0.048, 0.3091, 0.7397], ["O", 0.1528, 0.6365, 0.7382], ["Ti", 0.0982, 0.5604, 0.834], ["O", 0.5108, 0.4446, 0.9127], ["Al", 0.0947, 0.1706, 0.9407], ["O", 0.1135, 0.714, 0.855], ["Ti", 0.6223, 0.0747, 0.7268], ["Ti", 0.9498, 0.341, 0.9374], ["O", 0.2763, 0.4576, 0.9139], ["O", 0.5465, 0.4915, 0.6432], ["O", 0.4676, 0.1527, 0.9252], ["Ti", 0.168, 0.1034, 0.8734], ["O", 0.9892, 0.0785, 0.8731], ["O", 0.5926, 0.2195, 0.7453], ["O", 0.1701, 0.0881, 0.8324], ["Ti", 0.3121, 0.8127, 0.7291], ["O", 0.918, 0.5155, 0.8276], ["O", 0.9236, 0.8105, 0.8361], ["O", 0.6113, 0.7887, 0.6464], ["O", 0.6165, 0.2814, 0.6456], ["O", 0.2192, 0.9319, 0.9629], ["O", 0.3078, 0.6788, 0.88], ["O", 0.9631, 0.1861, 0.9192], ["O", 0.6189, 0.947, 0.8018], ["O", 0.3203, 0.2184, 0.9622], ["O", 0.7105, 0.5142, 0.8477], ["O", 0.9516, 0.9953, 0.7311], ["O", 0.0261, 0.1886, 0.687], ["Ti", 0.1219, 0.9961, 0.7429], ["O", 0.1076, 0.3105, 0.9618], ["Ti", 0.5029, 0.7922, 0.8678], ["O", 0.493, 0.6792, 0.8402], ["O", 0.7001, 0.9641, 0.8636], ["Ti", 0.4863, 0.3234, 0.9418], ["Al", 0.1573, 0.4793, 0.726], ["O", 0.1252, 0.7903, 0.644], ["Ti", 0.4485, 0.5587, 0.927], ["O", 0.8047, 0.8641, 0.7866], ["Al", 0.0206, 0.3281, 0.663], ["Ti", 0.4359, 0.2327, 0.7228], ["Ti", 0.1533, 0.649, 0.6655], ["Ti", 0.6626, 0.8703, 0.77], ["O", 0.3272, 0.6985, 0.6431], ["O", 0.839, 0.2123, 0.6467], ["O", 0.0193, 0.6786, 0.6886], ["O", 0.9066, 0.0864, 0.8186], ["Ti", 0.8407, 0.8433, 0.946], ["O", 0.8307, 0.8764, 0.9091], ["O", 0.3721, 0.8861, 0.916], ["O", 0.0199, 0.9826, 0.6425], ["O", 0.4906, 0.8992, 0.7439], ["O", 0.8078, 0.2098, 0.9639], ["O", 0.2366, 0.6093, 0.807], ["Ti", 0.4974, 0.8586, 0.9359], ["Al", 0.9943, 0.8207, 0.666], ["Ti", 0.6497, 0.1654, 0.9368], ["O", 0.3238, 0.7773, 0.6903], ["O", 0.2718, 0.1739, 0.7398], ["Ti", 0.926, 0.153, 0.7228], ["O", 0.2644, 0.9389, 0.7343], ["O", 0.7557, 0.0538, 0.7486], ["Ti", 0.9785, 0.6242, 0.9241], ["O", 0.8378, 0.7932, 0.6877], ["O", 0.5301, 0.7389, 0.9078], ["O", 0.7906, 0.1946, 0.7033], ["O", 0.1191, 0.79, 0.9181], ["O", 0.7112, 0.4423, 0.7882], ["Al", 0.4802, 0.3161, 0.6567], ["O", 0.7925, 0.3048, 0.917], ["Ti", 0.2679, 0.9953, 0.9273], ["O", 0.7791, 0.5944, 0.7294], ["O", 0.6648, 0.0235, 0.9181], ["O", 0.973, 0.5004, 0.9604], ["Ti", 0.708, 0.4198, 0.7505]]}, "structure_after_r2scan": {"lattice_angstrom": [[9.567, 5.524, 0.0], [-9.567, 5.524, 0.0], [0.0, 0.0, 46.403]], "sites_fractional": [["Ga", 0.0021, 0.4962, 0.6031], ["Ga", 0.1627, 0.8273, 0.6047], ["Ga", 1.0, 0.9959, 0.6038], ["Ga", 0.1662, 0.3278, 0.6039], ["Ga", 0.3317, 0.6653, 0.604], ["Ga", 0.3278, 0.1625, 0.6023], ["Ga", 0.5042, 0.4964, 0.6046], ["Ga", 0.6598, 0.8275, 0.606], ["Ga", 0.5016, 0.9986, 0.6036], ["Ga", 0.6629, 0.3257, 0.6059], ["Ga", 0.834, 0.6653, 0.6039], ["Ga", 0.8358, 0.1707, 0.6067], ["N", 0.1661, 0.6644, 0.5896], ["N", 0.3316, 0.9952, 0.5915], ["N", 0.1626, 0.1618, 0.589], ["N", 0.3358, 0.4982, 0.5921], ["N", 0.4991, 0.8305, 0.5902], ["N", 0.4996, 0.3288, 0.5901], ["N", 0.6665, 0.6662, 0.5908], ["N", 0.8296, 0.9975, 0.5936], ["N", 0.6689, 0.1651, 0.5907], ["N", 0.8311, 0.4946, 0.5923], ["N", 0.9997, 0.8303, 0.5897], ["N", 0.0001, 0.3294, 0.5899], ["Ga", 0.1667, 0.6668, 0.5483], ["Ga", 0.3329, 0.9989, 0.5489], ["Ga", 0.1659, 0.1662, 0.5479], ["Ga", 0.3338, 0.4998, 0.5493], ["Ga", 0.5003, 0.8329, 0.5486], ["Ga", 0.5006, 0.3331, 0.5486], ["Ga", 0.6666, 0.6671, 0.5489], ["Ga", 0.8324, 0.0, 0.5499], ["Ga", 0.6677, 0.1671, 0.549], ["Ga", 0.8326, 0.4989, 0.5493], ["Ga", 0.0003, 0.8331, 0.5484], ["Ga", 0.9997, 0.3323, 0.5485], ["N", 0.0, 0.5, 0.5349], ["N", 0.1667, 0.8333, 0.5349], ["N", 0.0, 0.0, 0.5349], ["N", 0.1667, 0.3333, 0.5349], ["N", 0.3333, 0.6667, 0.5349], ["N", 0.3333, 0.1667, 0.5349], ["N", 0.5, 0.5, 0.5349], ["N", 0.6667, 0.8333, 0.5349], ["N", 0.5, 0.0, 0.5349], ["N", 0.6667, 0.3333, 0.5349], ["N", 0.8333, 0.6667, 0.5349], ["N", 0.8333, 0.1667, 0.5349], ["Ga", 0.0, 0.5, 0.4927], ["Ga", 0.1667, 0.8333, 0.4927], ["Ga", 0.0, 0.0, 0.4927], ["Ga", 0.1667, 0.3333, 0.4927], ["Ga", 0.3333, 0.6667, 0.4927], ["Ga", 0.3333, 0.1667, 0.4927], ["Ga", 0.5, 0.5, 0.4927], ["Ga", 0.6667, 0.8333, 0.4927], ["Ga", 0.5, 0.0, 0.4927], ["Ga", 0.6667, 0.3333, 0.4927], ["Ga", 0.8333, 0.6667, 0.4927], ["Ga", 0.8333, 0.1667, 0.4927], ["N", 0.1667, 0.6667, 0.4789], ["N", 0.3333, 1.0, 0.4789], ["N", 0.1667, 0.1667, 0.4789], ["N", 0.3333, 0.5, 0.4789], ["N", 0.5, 0.8333, 0.4789], ["N", 0.5, 0.3333, 0.4789], ["N", 0.6667, 0.6667, 0.4789], ["N", 0.8333, 1.0, 0.4789], ["N", 0.6667, 0.1667, 0.4789], ["N", 0.8333, 0.5, 0.4789], ["N", 0.0, 0.8333, 0.4789], ["N", 1.0, 0.3333, 0.4789], ["Ga", 0.1667, 0.6667, 0.4367], ["Ga", 0.3333, 1.0, 0.4367], ["Ga", 0.1667, 0.1667, 0.4367], ["Ga", 0.3333, 0.5, 0.4367], ["Ga", 0.5, 0.8333, 0.4367], ["Ga", 0.5, 0.3333, 0.4367], ["Ga", 0.6667, 0.6667, 0.4367], ["Ga", 0.8333, 1.0, 0.4367], ["Ga", 0.6667, 0.1667, 0.4367], ["Ga", 0.8333, 0.5, 0.4367], ["Ga", 0.0, 0.8333, 0.4367], ["Ga", 1.0, 0.3333, 0.4367], ["N", 0.0, 0.5, 0.4229], ["N", 0.1667, 0.8333, 0.4229], ["N", 0.0, 0.0, 0.4229], ["N", 0.1667, 0.3333, 0.4229], ["N", 0.3333, 0.6667, 0.4229], ["N", 0.3333, 0.1667, 0.4229], ["N", 0.5, 0.5, 0.4229], ["N", 0.6667, 0.8333, 0.4229], ["N", 0.5, 0.0, 0.4229], ["N", 0.6667, 0.3333, 0.4229], ["N", 0.8333, 0.6667, 0.4229], ["N", 0.8333, 0.1667, 0.4229], ["Ga", 0.0, 0.5, 0.3808], ["Ga", 0.1667, 0.8333, 0.3808], ["Ga", 0.0, 0.0, 0.3808], ["Ga", 0.1667, 0.3333, 0.3808], ["Ga", 0.3333, 0.6667, 0.3808], ["Ga", 0.3333, 0.1667, 0.3808], ["Ga", 0.5, 0.5, 0.3808], ["Ga", 0.6667, 0.8333, 0.3808], ["Ga", 0.5, 0.0, 0.3808], ["Ga", 0.6667, 0.3333, 0.3808], ["Ga", 0.8333, 0.6667, 0.3808], ["Ga", 0.8333, 0.1667, 0.3808], ["N", 0.1667, 0.6667, 0.367], ["N", 0.3333, 1.0, 0.367], ["N", 0.1667, 0.1667, 0.367], ["N", 0.3333, 0.5, 0.367], ["N", 0.5, 0.8333, 0.367], ["N", 0.5, 0.3333, 0.367], ["N", 0.6667, 0.6667, 0.367], ["N", 0.8333, 1.0, 0.367], ["N", 0.6667, 0.1667, 0.367], ["N", 0.8333, 0.5, 0.367], ["N", 0.0, 0.8333, 0.367], ["N", 1.0, 0.3333, 0.367], ["H", 0.3333, 1.0, 0.345], ["H", 0.1667, 0.1667, 0.345], ["H", 0.3333, 0.5, 0.345], ["H", 0.5, 0.8333, 0.345], ["H", 0.6667, 0.6667, 0.345], ["H", 0.6667, 0.1667, 0.345], ["H", 0.8333, 0.5, 0.345], ["H", 0.0, 0.8333, 0.345], ["H", 1.0, 0.3333, 0.345], ["Ga", 0.9996, 0.5029, 0.9983], ["Ga", 0.1744, 0.845, 0.9984], ["Ga", 0.0019, 0.0042, 0.0028], ["Ga", 0.1626, 0.3345, 0.0], ["Ga", 0.3405, 0.6704, 0.9975], ["Ga", 0.3311, 0.1723, 0.0002], ["Ga", 0.4995, 0.5017, 0.0006], ["Ga", 0.6671, 0.8352, 0.0013], ["Ga", 0.5037, 0.0017, 0.0016], ["Ga", 0.6654, 0.3336, 0.0012], ["Ga", 0.8363, 0.6679, 0.9996], ["Ga", 0.8324, 0.1711, 0.0021], ["N", 0.1712, 0.6728, 0.0107], ["N", 0.3393, 0.0087, 0.014], ["N", 0.1663, 0.1704, 0.015], ["N", 0.3314, 0.5013, 0.013], ["N", 0.501, 0.8334, 0.0147], ["N", 0.4997, 0.3359, 0.0144], ["N", 0.6689, 0.6678, 0.0137], ["N", 0.8336, 0.0036, 0.0145], ["N", 0.6662, 0.1694, 0.0154], ["N", 0.8337, 0.5019, 0.0132], ["N", 0.0039, 0.8358, 0.0138], ["N", 0.9999, 0.3392, 0.0145], ["Ga", 0.1678, 0.6677, 0.0545], ["Ga", 0.3342, 0.0014, 0.0559], ["Ga", 0.1672, 0.1678, 0.0565], ["Ga", 0.3328, 0.5004, 0.0554], ["Ga", 0.4996, 0.8328, 0.0562], ["Ga", 0.4998, 0.3334, 0.0561], ["Ga", 0.6671, 0.6665, 0.0558], ["Ga", 0.833, 0.0005, 0.0564], ["Ga", 0.6663, 0.167, 0.0567], ["Ga", 0.8337, 0.5003, 0.0556], ["Ga", 0.0008, 0.8331, 0.0559], ["Ga", 0.0004, 0.3346, 0.056], ["N", 0.0, 0.5, 0.0698], ["N", 0.1667, 0.8333, 0.0698], ["N", 0.0, 0.0, 0.0698], ["N", 0.1667, 0.3333, 0.0698], ["N", 0.3333, 0.6667, 0.0698], ["N", 0.3333, 0.1667, 0.0698], ["N", 0.5, 0.5, 0.0698], ["N", 0.6667, 0.8333, 0.0698], ["N", 0.5, 0.0, 0.0698], ["N", 0.6667, 0.3333, 0.0698], ["N", 0.8333, 0.6667, 0.0698], ["N", 0.8333, 0.1667, 0.0698], ["Ga", 0.0, 0.5, 0.1119], ["Ga", 0.1667, 0.8333, 0.1119], ["Ga", 0.0, 0.0, 0.1119], ["Ga", 0.1667, 0.3333, 0.1119], ["Ga", 0.3333, 0.6667, 0.1119], ["Ga", 0.3333, 0.1667, 0.1119], ["Ga", 0.5, 0.5, 0.1119], ["Ga", 0.6667, 0.8333, 0.1119], ["Ga", 0.5, 0.0, 0.1119], ["Ga", 0.6667, 0.3333, 0.1119], ["Ga", 0.8333, 0.6667, 0.1119], ["Ga", 0.8333, 0.1667, 0.1119], ["N", 0.1667, 0.6667, 0.1257], ["N", 0.3333, 1.0, 0.1257], ["N", 0.1667, 0.1667, 0.1257], ["N", 0.3333, 0.5, 0.1257], ["N", 0.5, 0.8333, 0.1257], ["N", 0.5, 0.3333, 0.1257], ["N", 0.6667, 0.6667, 0.1257], ["N", 0.8333, 1.0, 0.1257], ["N", 0.6667, 0.1667, 0.1257], ["N", 0.8333, 0.5, 0.1257], ["N", 0.0, 0.8333, 0.1257], ["N", 1.0, 0.3333, 0.1257], ["Ga", 0.1667, 0.6667, 0.1679], ["Ga", 0.3333, 1.0, 0.1679], ["Ga", 0.1667, 0.1667, 0.1679], ["Ga", 0.3333, 0.5, 0.1679], ["Ga", 0.5, 0.8333, 0.1679], ["Ga", 0.5, 0.3333, 0.1679], ["Ga", 0.6667, 0.6667, 0.1679], ["Ga", 0.8333, 1.0, 0.1679], ["Ga", 0.6667, 0.1667, 0.1679], ["Ga", 0.8333, 0.5, 0.1679], ["Ga", 0.0, 0.8333, 0.1679], ["Ga", 1.0, 0.3333, 0.1679], ["N", 0.0, 0.5, 0.1817], ["N", 0.1667, 0.8333, 0.1817], ["N", 0.0, 0.0, 0.1817], ["N", 0.1667, 0.3333, 0.1817], ["N", 0.3333, 0.6667, 0.1817], ["N", 0.3333, 0.1667, 0.1817], ["N", 0.5, 0.5, 0.1817], ["N", 0.6667, 0.8333, 0.1817], ["N", 0.5, 0.0, 0.1817], ["N", 0.6667, 0.3333, 0.1817], ["N", 0.8333, 0.6667, 0.1817], ["N", 0.8333, 0.1667, 0.1817], ["Ga", 0.0, 0.5, 0.2239], ["Ga", 0.1667, 0.8333, 0.2239], ["Ga", 0.0, 0.0, 0.2239], ["Ga", 0.1667, 0.3333, 0.2239], ["Ga", 0.3333, 0.6667, 0.2239], ["Ga", 0.3333, 0.1667, 0.2239], ["Ga", 0.5, 0.5, 0.2239], ["Ga", 0.6667, 0.8333, 0.2239], ["Ga", 0.5, 0.0, 0.2239], ["Ga", 0.6667, 0.3333, 0.2239], ["Ga", 0.8333, 0.6667, 0.2239], ["Ga", 0.8333, 0.1667, 0.2239], ["N", 0.1667, 0.6667, 0.2377], ["N", 0.3333, 1.0, 0.2377], ["N", 0.1667, 0.1667, 0.2377], ["N", 0.3333, 0.5, 0.2377], ["N", 0.5, 0.8333, 0.2377], ["N", 0.5, 0.3333, 0.2377], ["N", 0.6667, 0.6667, 0.2377], ["N", 0.8333, 1.0, 0.2377], ["N", 0.6667, 0.1667, 0.2377], ["N", 0.8333, 0.5, 0.2377], ["N", 0.0, 0.8333, 0.2377], ["N", 1.0, 0.3333, 0.2377], ["H", 0.3333, 1.0, 0.2597], ["H", 0.1667, 0.1667, 0.2597], ["H", 0.3333, 0.5, 0.2597], ["H", 0.5, 0.8333, 0.2597], ["H", 0.6667, 0.6667, 0.2597], ["H", 0.6667, 0.1667, 0.2597], ["H", 0.8333, 0.5, 0.2597], ["H", 0.0, 0.8333, 0.2597], ["H", 1.0, 0.3333, 0.2597], ["O", 0.529, 0.404, 0.7395], ["O", 0.5103, 0.2415, 0.8233], ["O", 0.1429, 0.2953, 0.6424], ["O", 0.5671, 0.5894, 0.6946], ["Ti", 0.7052, 0.3482, 0.8225], ["O", 0.9005, 0.5938, 0.8906], ["Ti", 0.9084, 0.6215, 0.8503], ["Ti", 0.1523, 0.1322, 0.6671], ["O", 0.2566, 0.9621, 0.8801], ["O", 0.8604, 0.694, 0.9595], ["O", 0.1284, 0.4169, 0.8559], ["O", 0.5311, 0.9916, 0.6425], ["O", 0.0171, 0.8025, 0.7363], ["O", 0.526, 0.6544, 0.7758], ["Ti", 0.971, 0.6206, 0.7251], ["O", 0.3597, 0.3925, 0.8091], ["Ti", 0.5186, 0.5715, 0.7334], ["Ti", 0.9821, 0.9385, 0.809], ["O", 0.3213, 0.1857, 0.6413], ["O", 0.8388, 0.6921, 0.6428], ["O", 0.7494, 0.2069, 0.8293], ["O", 0.1168, 0.4781, 0.689], ["O", 0.1834, 0.0776, 0.9163], ["Ti", 0.2899, 0.8126, 0.8758], ["Ti", 0.8572, 0.0204, 0.8937], ["O", 0.1253, 0.9872, 0.6889], ["O", 0.001, 0.0062, 0.9623], ["Ti", 0.7525, 0.0451, 0.8272], ["Al", 0.8477, 0.7952, 0.7267], ["Ti", 0.3512, 0.2436, 0.8282], ["O", 0.6041, 0.9603, 0.6897], ["O", 0.3935, 0.2742, 0.6903], ["O", 0.5484, 0.1557, 0.6948], ["Ti", 0.6621, 0.1392, 0.6691], ["O", 0.0428, 0.4912, 0.6417], ["O", 0.4978, 0.4851, 0.9612], ["Ti", 0.6784, 0.6744, 0.6648], ["O", 0.6905, 0.8348, 0.9614], ["O", 0.1048, 0.9844, 0.7797], ["Al", 0.4791, 0.8364, 0.664], ["Ti", 0.4134, 0.575, 0.8068], ["O", 0.5401, 0.9904, 0.9631], ["O", 0.3257, 0.2561, 0.8668], ["O", 0.3432, 0.5324, 0.7304], ["O", 0.636, 0.3098, 0.9616], ["O", 0.4489, 0.8831, 0.8553], ["O", 0.0718, 0.4783, 0.9105], ["O", 0.8727, 0.435, 0.7341], ["Al", 0.2056, 0.4835, 0.8892], ["O", 0.6753, 0.7676, 0.7343], ["O", 0.3975, 0.6907, 0.959], ["O", 0.0503, 0.3142, 0.7397], ["O", 0.1566, 0.6411, 0.7372], ["Ti", 0.1159, 0.5372, 0.8325], ["O", 0.5338, 0.4281, 0.9121], ["Al", 0.1285, 0.1643, 0.9421], ["O", 0.1321, 0.6897, 0.8531], ["Ti", 0.6255, 0.0677, 0.7263], ["Ti", 0.9641, 0.3184, 0.9377], ["O", 0.2949, 0.4328, 0.9129], ["O", 0.5484, 0.4867, 0.6433], ["O", 0.471, 0.1366, 0.9252], ["Ti", 0.1817, 0.0815, 0.8726], ["O", 0.0041, 0.0613, 0.8718], ["O", 0.5911, 0.2081, 0.7449], ["O", 0.1849, 0.0704, 0.8314], ["Ti", 0.3093, 0.8258, 0.7274], ["O", 0.9348, 0.4922, 0.8259], ["O", 0.9426, 0.7871, 0.8335], ["O", 0.612, 0.7841, 0.6467], ["O", 0.6205, 0.2802, 0.6452], ["O", 0.2236, 0.9158, 0.9613], ["O", 0.3253, 0.6576, 0.8802], ["O", 0.9854, 0.1725, 0.9191], ["O", 0.6301, 0.9237, 0.8021], ["O", 0.3126, 0.2115, 0.9612], ["O", 0.7257, 0.492, 0.8456], ["O", 0.9561, 0.9954, 0.7314], ["O", 0.0331, 0.1904, 0.6875], ["Ti", 0.1296, 0.0036, 0.7408], ["O", 0.1165, 0.3019, 0.9615], ["Ti", 0.5224, 0.7746, 0.868], ["O", 0.5129, 0.6612, 0.8404], ["O", 0.716, 0.9457, 0.8637], ["Ti", 0.4893, 0.3025, 0.9413], ["Al", 0.1658, 0.4832, 0.7258], ["O", 0.1282, 0.7901, 0.6438], ["Ti", 0.4686, 0.541, 0.9252], ["O", 0.8253, 0.8451, 0.7829], ["Al", 0.0265, 0.3286, 0.6632], ["Ti", 0.4247, 0.2094, 0.7237], ["Ti", 0.1552, 0.6482, 0.6648], ["Ti", 0.6821, 0.8577, 0.7697], ["O", 0.3298, 0.6982, 0.6431], ["O", 0.8461, 0.2132, 0.6466], ["O", 0.016, 0.6719, 0.6872], ["O", 0.9188, 0.0625, 0.8173], ["Ti", 0.8481, 0.8428, 0.9471], ["O", 0.8466, 0.8654, 0.9094], ["O", 0.3938, 0.8754, 0.9142], ["O", 0.0261, 0.9845, 0.6428], ["O", 0.4798, 0.892, 0.7417], ["O", 0.818, 0.1952, 0.9633], ["O", 0.2563, 0.5893, 0.8056], ["Ti", 0.5123, 0.8449, 0.9367], ["Al", 0.9972, 0.8219, 0.6657], ["Ti", 0.6619, 0.1518, 0.9358], ["O", 0.3253, 0.7835, 0.6898], ["O", 0.2655, 0.1874, 0.7398], ["Ti", 0.9309, 0.155, 0.723], ["O", 0.301, 0.9863, 0.7301], ["O", 0.7553, 0.0435, 0.7483], ["Ti", 0.9995, 0.5946, 0.9211], ["O", 0.8418, 0.79, 0.6881], ["O", 0.5477, 0.7238, 0.9084], ["O", 0.797, 0.1895, 0.7033], ["O", 0.1399, 0.7626, 0.9164], ["O", 0.7284, 0.4234, 0.7868], ["Al", 0.4835, 0.3115, 0.6573], ["O", 0.8081, 0.2909, 0.9165], ["Ti", 0.2757, 0.9684, 0.9252], ["O", 0.7893, 0.6031, 0.734], ["O", 0.6809, 0.0136, 0.9178], ["O", 0.9832, 0.4901, 0.9587], ["Ti", 0.7075, 0.4106, 0.7491]]}, "definitions": "The barrier for holes is the channel's valence edge less the insulator's, and that for electrons is the insulator's conduction edge less the channel's. By our own rule, the glass's valence edge passes over one filled level for every 20 anions, which in oxides usually puts it 0.2 to 0.7 eV under the highest, and with nitrogen can put it further. Its conduction edge passes over up to as many empty levels that are spread over fewer than ten atoms.", "run_times": ["r²SCAN and HSE06 on the channel's crystal (4 atoms): 11 s on 16 vCPUs (Intel Xeon).", "melt, quench and vibrations of the glass with PET-MAD, 6 runs (116 atoms): 2,775 to 2,867 s each on 4 vCPUs (AMD EPYC).", "r²SCAN relaxation of the glass in the DFT code, 6 runs (116 atoms): 217 to 786 s each on 16 vCPUs (AMD EPYC, Intel Xeon).", "levels of the glass in the DFT code, once with HSE06 and twice with dielectric-dependent PBE0, 6 runs (116 atoms): 371 to 501 s each on 16 vCPUs (AMD EPYC, Intel Xeon).", "melt and quench of the insulator on the channel with PET-MAD, 10 runs (293 atoms): 1,345 to 2,714 s each on 16 vCPUs (AMD EPYC, Intel Xeon).", "r²SCAN relaxation of the stack in the DFT code, 10 runs (383 atoms): 422 to 1,247 s each on 16 vCPUs (AMD EPYC, Intel Xeon)."]}